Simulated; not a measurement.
{"material": "amorphous Al₀.₉Ta₀.₁O₁.₆ on monolayer MoS₂", "family": "amorphous insulators on monolayer channels", "design": {"channel": "MoS2", "host": "Al", "guest": "Ta", "share": 0.1, "nitrogen": 0}, "what": "one periodic stack of amorphous Al₀.₉Ta₀.₁O₁.₆ and monolayer MoS₂, with two interfaces", "formula": "Al45Mo12Ta5H8O84S24", "method": "A stack is periodic, with one perfect trigonal prismatic sheet of 12 formula units between the two faces of a film of the insulator. The film was melted and quenched alone by the learned potential PET-MAD, with every mass set to 25 u, and four hydrogens on each face, which extra anions balance (two H₂O in an oxide). Restraints kept it within 21 Å, the anions apart, and each hydrogen on an anion near its face. That potential, with D3's dispersion, laid the sheet on the film and set the stack's height. Then r²SCAN+rVV10 relaxed its atoms for up to about eight steps at Γ, and r²SCAN at one other k-point lined up the sheet and the film's middle by the potentials at their atoms. The insulator's edges are medians over 6 cells of the glass alone, which PET-MAD quenched and r²SCAN relaxed. They are from PBE0 with 1/ε∞ of exact exchange, in one snapshot of PET-MAD's zero-point and 300 K vibrations. The sheet is cut from the 2H crystal, as r²SCAN+rVV10 relaxes that. Its edges are the free sheet's in HSE06, each moved as spin–orbit coupling moves r²SCAN's. The code is our DFT code, but for the crystal, the spin–orbit shifts and the glass's ε∞, which are VASP's.", "check_against_measurements": {"summary": "This method failed its check, against 20 barriers for holes by photoemission on MoS₂ and WS₂ of one or more layers. A change of insulator was 1.31 eV off (root mean square), where 0.5 was allowed and predicting no change gives 1.28. The values were 1.0 eV off, and the worst, one each of TiO₂ and ZnO, 2.5 eV. Three changes of channel on silica were 0.95 eV off, against 0.57. Six conduction edges by internal photoemission were from 0.4 eV too low to 1.4 eV too high. These figures are from before hydrogen was tethered to the anions in the melt. The channel's gap, which the barrier for electrons subtracts, is unchecked, as are the density, the permittivity and the bonds.", "properties": {}}, "caveats": ["The barriers rest on the dipoles of the film's faces, which the potential and the assumed amount of hydrogen set, and the standard errors leave that out. The potential feels no long-range field, and nothing keeps a film unpolarised. So a stack's barriers are for the film's middle, between faces whose own can differ by 2 eV. An insulator that is grown on a sheet may meet it quite differently, and its screening of the sheet's gap isn't included.", "A stack has a gap if r²SCAN gives it over 0.3 eV at its one k-point. The others are averaged in, and the mean is unsound if they are the majority.", "By our own rule, a cell is partly crystallised if its cations' strongest Bragg peak is over half a perfect crystal's. Glassy ones have 0.15 to 0.4 of it, and some lie between.", "The hybrid's gaps of these glasses can miss those of real films by about 2 eV either way. Silica's is 9.9 eV against a measured 8.9 (Afanas'ev and Stesmans, 2000).", "The quick quench leaves defects in some films, such as molecules of water, or silicon with under four anions."], "against_photoemission": "This very pair wasn't compared. In the check's Al₂O₃ on monolayer MoS₂, the insulator's conduction edge over the channel's valence edge is 0.31 eV above one group's measured value, and the barrier for holes is 0.61 eV below one group's measured value. In the check's Al₂O₃ on multilayer MoS₂, the barrier for holes is within 0.1 eV of the median of 2 series of measurements (whose values span 0.0 eV). This design may miss by another amount.", "this_stack": {"electron_barrier_ev": 2.008, "hole_barrier_ev": 3.058, "r2scan_gap_at_one_k_point_ev": 2.142}, "mean_of_all_stacks": {"electron_barrier_ev": 2.095, "hole_barrier_ev": 2.972, "percent_with_a_gap": 100.0}, "partly_crystallised": false, "strongest_bragg_peak_of_the_cations": 0.174, "closest_pair_across_without_hydrogen": {"atoms": "S–O", "angstrom": 2.97}, "hydrogens_on_no_anion": 0, "oxygens_with_two_or_more_hydrogens": 0, "quench_ps": 14.1, "structure_from_learned_potential": {"lattice_angstrom": [[11.0, 0.0, 0.0], [-5.5, 9.526, 0.0], [0.0, 0.0, 28.614]], "sites_fractional": [["Mo", 0.1604, 0.6615, 0.0525], ["S", 0.8273, 0.329, 0.9984], ["S", 0.8276, 0.3294, 0.1069], ["Mo", 0.3283, 0.9965, 0.0525], ["S", 0.994, 0.6621, 0.9983], ["S", 0.9945, 0.6621, 0.107], ["Mo", 0.1607, 0.1616, 0.0528], ["S", 0.8279, 0.8288, 0.9984], ["S", 0.8278, 0.8284, 0.107], ["Mo", 0.3272, 0.495, 0.0525], ["S", 0.9935, 0.1618, 0.9987], ["S", 0.9942, 0.1625, 0.1072], ["Mo", 0.4947, 0.8291, 0.0525], ["S", 0.1605, 0.4947, 0.9981], ["S", 0.1598, 0.494, 0.1064], ["Mo", 0.4949, 0.329, 0.0527], ["S", 0.1611, 0.9946, 0.9986], ["S", 0.161, 0.9951, 0.1068], ["Mo", 0.6614, 0.6619, 0.0527], ["S", 0.328, 0.3285, 0.9985], ["S", 0.3278, 0.3291, 0.107], ["Mo", 0.8277, 0.9952, 0.0529], ["S", 0.4948, 0.6622, 0.9984], ["S", 0.4941, 0.6622, 0.1067], ["Mo", 0.6609, 0.1628, 0.0527], ["S", 0.3279, 0.8291, 0.9983], ["S", 0.328, 0.83, 0.1063], ["Mo", 0.8276, 0.4957, 0.0526], ["S", 0.4948, 0.163, 0.9984], ["S", 0.4946, 0.1629, 0.1068], ["Mo", 0.9943, 0.8283, 0.0527], ["S", 0.6611, 0.4957, 0.9984], ["S", 0.6615, 0.496, 0.1069], ["Mo", 0.9934, 0.3281, 0.0525], ["S", 0.6616, 0.9963, 0.9984], ["S", 0.6608, 0.9962, 0.107], ["O", 0.3895, 0.0691, 0.784], ["O", 0.9029, 0.7169, 0.3273], ["O", 0.4167, 0.5499, 0.6937], ["Al", 0.0816, 0.8852, 0.6057], ["Al", 0.823, 0.8237, 0.7914], ["Al", 0.5461, 0.4869, 0.5686], ["O", 0.6845, 0.2869, 0.6507], ["O", 0.6883, 0.1295, 0.7226], ["O", 0.6316, 0.0342, 0.2727], ["O", 0.9601, 0.4327, 0.3629], ["O", 0.2722, 0.1256, 0.4786], ["O", 0.2565, 0.1337, 0.5618], ["Al", 0.9682, 0.5902, 0.5642], ["Al", 0.0636, 0.3367, 0.4786], ["Al", 0.7713, 0.1886, 0.6643], ["O", 0.3346, 0.24, 0.6576], ["O", 0.6051, 0.4842, 0.6524], ["Al", 0.2599, 0.0392, 0.4234], ["Al", 0.1253, 0.5904, 0.759], ["O", 0.9639, 0.6396, 0.5048], ["Al", 0.1149, 0.6904, 0.4619], ["Ta", 0.1975, 0.9219, 0.7834], ["Al", 0.2096, 0.3303, 0.3903], ["O", 0.182, 0.7266, 0.35], ["O", 0.9416, 0.4951, 0.7617], ["Al", 0.0394, 0.7542, 0.3653], ["Al", 0.8164, 0.2979, 0.7517], ["Al", 0.0934, 0.3633, 0.6988], ["O", 0.6733, 0.6515, 0.7861], ["O", 0.1371, 0.9383, 0.3713], ["O", 0.1338, 0.52, 0.4699], ["O", 0.189, 0.7463, 0.7912], ["Al", 0.5056, 0.5053, 0.459], ["Al", 0.8859, 0.1392, 0.5659], ["Al", 0.8517, 0.9431, 0.6376], ["Al", 0.367, 0.1539, 0.6094], ["O", 0.7585, 0.7784, 0.658], ["O", 0.4152, 0.023, 0.4021], ["O", 0.4774, 0.0752, 0.5985], ["O", 0.939, 0.1885, 0.2649], ["O", 0.2101, 0.8534, 0.5608], ["O", 0.3269, 0.4186, 0.4391], ["Ta", 0.1803, 0.4267, 0.5865], ["Al", 0.1036, 0.0769, 0.3512], ["O", 0.7867, 0.0334, 0.6673], ["O", 0.1569, 0.9724, 0.84], ["O", 0.5533, 0.3734, 0.8275], ["O", 0.8954, 0.9617, 0.8368], ["Al", 0.0771, 0.0685, 0.8536], ["O", 0.7742, 0.1156, 0.3549], ["Al", 0.6158, 0.045, 0.3935], ["O", 0.1643, 0.0008, 0.7304], ["O", 0.7393, 0.7993, 0.3945], ["O", 0.355, 0.4778, 0.8156], ["O", 0.6045, 0.6084, 0.3176], ["O", 0.1396, 0.236, 0.7126], ["O", 0.5028, 0.8862, 0.3567], ["Al", 0.7295, 0.1363, 0.478], ["O", 0.7032, 0.8719, 0.2936], ["Al", 0.1027, 0.3154, 0.2793], ["O", 0.3865, 0.4698, 0.5977], ["Al", 0.1678, 0.1041, 0.6842], ["Al", 0.8865, 0.2724, 0.3881], ["Al", 0.5371, 0.862, 0.2967], ["O", 0.163, 0.4487, 0.754], ["Al", 0.1857, 0.9692, 0.5193], ["O", 0.6555, 0.3336, 0.7467], ["O", 0.414, 0.7084, 0.2736], ["O", 0.0125, 0.8988, 0.5485], ["O", 0.9316, 0.9864, 0.3293], ["O", 0.2131, 0.6754, 0.7068], ["O", 0.4634, 0.4219, 0.514], ["Al", 0.67, 0.8119, 0.4479], ["O", 0.6348, 0.165, 0.5196], ["Al", 0.4233, 0.4288, 0.6569], ["Al", 0.2679, 0.5836, 0.2456], ["Al", 0.8541, 0.5977, 0.7665], ["Al", 0.7879, 0.6451, 0.6475], ["O", 0.705, 0.6471, 0.5689], ["O", 0.1775, 0.8808, 0.4652], ["Al", 0.842, 0.6503, 0.4618], ["Al", 0.228, 0.3295, 0.7709], ["Al", 0.8198, 0.0613, 0.3009], ["O", 0.6593, 0.9692, 0.4481], ["O", 0.095, 0.5283, 0.569], ["O", 0.2445, 0.404, 0.2356], ["O", 0.9537, 0.6952, 0.6127], ["O", 0.118, 0.1522, 0.9061], ["Al", 0.3394, 0.9019, 0.6045], ["Al", 0.492, 0.2498, 0.7792], ["Ta", 0.7722, 0.7754, 0.3339], ["O", 0.215, 0.6341, 0.197], ["Al", 0.3069, 0.5843, 0.4366], ["O", 0.1894, 0.4694, 0.6507], ["O", 0.3808, 0.7756, 0.6226], ["O", 0.8038, 0.5312, 0.8265], ["O", 0.7355, 0.2172, 0.4251], ["O", 0.5178, 0.8327, 0.7148], ["O", 0.0323, 0.2692, 0.4201], ["O", 0.2466, 0.9727, 0.6376], ["Al", 0.9075, 0.1016, 0.7986], ["O", 0.8585, 0.2249, 0.798], ["O", 0.9747, 0.6726, 0.4197], ["O", 0.7773, 0.1778, 0.5996], ["O", 0.8051, 0.4348, 0.5672], ["O", 0.0318, 0.9956, 0.6423], ["O", 0.6709, 0.5354, 0.4466], ["Al", 0.2982, 0.2618, 0.5159], ["Al", 0.5176, 0.4957, 0.7973], ["O", 0.0408, 0.2452, 0.5976], ["O", 0.8152, 0.5756, 0.7023], ["Al", 0.6769, 0.4034, 0.6896], ["O", 0.2493, 0.5143, 0.3778], ["Ta", 0.6587, 0.254, 0.5775], ["Al", 0.8268, 0.815, 0.5446], ["O", 0.5207, 0.3163, 0.5835], ["O", 0.1523, 0.2564, 0.3299], ["O", 0.1844, 0.3371, 0.5215], ["Al", 0.1286, 0.5421, 0.3453], ["O", 0.9544, 0.7829, 0.7758], ["O", 0.802, 0.9546, 0.7593], ["O", 0.8204, 0.9576, 0.5747], ["O", 0.4986, 0.6666, 0.4555], ["O", 0.9201, 0.3198, 0.6954], ["O", 0.0985, 0.19, 0.8066], ["O", 0.2259, 0.1739, 0.3957], ["O", 0.8984, 0.1999, 0.5066], ["O", 0.4019, 0.3427, 0.759], ["Ta", 0.3735, 0.6933, 0.6812], ["Al", 0.6883, 0.9711, 0.7201], ["O", 0.2906, 0.739, 0.4334], ["Al", 0.3397, 0.8441, 0.3834], ["O", 0.797, 0.794, 0.4836], ["O", 0.1365, 0.4905, 0.2883], ["H", 0.6127, 0.1101, 0.2722], ["H", 0.2614, 0.3687, 0.2071], ["H", 0.5237, 0.6029, 0.3021], ["H", 0.2683, 0.7278, 0.1853], ["H", 0.6656, 0.4328, 0.8321], ["H", 0.1794, 0.141, 0.927], ["H", 0.3315, 0.5382, 0.8324], ["H", 0.8606, 0.4916, 0.8356]]}, "structure_after_r2scan": {"lattice_angstrom": [[11.0, 0.0, 0.0], [-5.5, 9.526, 0.0], [0.0, 0.0, 28.614]], "sites_fractional": [["Mo", 0.1234, 0.6532, 0.0525], ["S", 0.7901, 0.3204, 0.998], ["S", 0.7904, 0.3201, 0.1071], ["Mo", 0.2905, 0.9879, 0.0524], ["S", 0.9568, 0.6534, 0.998], ["S", 0.9574, 0.6534, 0.1073], ["Mo", 0.123, 0.1535, 0.0528], ["S", 0.7904, 0.8204, 0.9981], ["S", 0.7905, 0.8203, 0.1073], ["Mo", 0.29, 0.4875, 0.0528], ["S", 0.9568, 0.1531, 0.998], ["S", 0.9568, 0.1539, 0.1074], ["Mo", 0.4574, 0.8207, 0.0525], ["S", 0.1236, 0.4868, 0.9978], ["S", 0.1222, 0.4858, 0.1069], ["Mo", 0.4575, 0.3208, 0.053], ["S", 0.1229, 0.9867, 0.9982], ["S", 0.1236, 0.9869, 0.1072], ["Mo", 0.6236, 0.6538, 0.0527], ["S", 0.2908, 0.3208, 0.9987], ["S", 0.29, 0.3209, 0.1075], ["Mo", 0.7906, 0.9872, 0.0528], ["S", 0.457, 0.6537, 0.9981], ["S", 0.4569, 0.6542, 0.1073], ["Mo", 0.6236, 0.1538, 0.0526], ["S", 0.2904, 0.8206, 0.9979], ["S", 0.2905, 0.8218, 0.1063], ["Mo", 0.7905, 0.4871, 0.0527], ["S", 0.4574, 0.1548, 0.998], ["S", 0.4571, 0.1537, 0.1073], ["Mo", 0.9569, 0.8199, 0.0527], ["S", 0.6236, 0.487, 0.9982], ["S", 0.6243, 0.4876, 0.1074], ["Mo", 0.9567, 0.3198, 0.0524], ["S", 0.6242, 0.9874, 0.998], ["S", 0.6237, 0.9872, 0.1072], ["O", 0.3984, 0.0644, 0.7857], ["O", 0.9075, 0.7154, 0.3268], ["O", 0.4309, 0.5489, 0.6921], ["Al", 0.0882, 0.8795, 0.6073], ["Al", 0.8235, 0.8138, 0.7944], ["Al", 0.5513, 0.4823, 0.5633], ["O", 0.6928, 0.2814, 0.6524], ["O", 0.6993, 0.1244, 0.7237], ["O", 0.6499, 0.0581, 0.2751], ["O", 0.9759, 0.4463, 0.3627], ["O", 0.2142, 0.1131, 0.4762], ["O", 0.2745, 0.132, 0.5579], ["Al", 0.9789, 0.5915, 0.5654], ["Al", 0.0795, 0.3482, 0.479], ["Al", 0.7816, 0.1844, 0.6654], ["O", 0.3451, 0.2401, 0.6559], ["O", 0.6219, 0.4827, 0.6556], ["Al", 0.2351, 0.0394, 0.4225], ["Al", 0.1403, 0.584, 0.7601], ["O", 0.9719, 0.6361, 0.506], ["Al", 0.1285, 0.6953, 0.4629], ["Ta", 0.2064, 0.9178, 0.7842], ["Al", 0.2203, 0.3434, 0.3879], ["O", 0.1921, 0.7473, 0.3519], ["O", 0.957, 0.4874, 0.7644], ["Al", 0.0408, 0.7616, 0.3679], ["Al", 0.8274, 0.2904, 0.7537], ["Al", 0.1054, 0.3566, 0.6993], ["O", 0.6668, 0.6502, 0.7931], ["O", 0.092, 0.9382, 0.3794], ["O", 0.1504, 0.5311, 0.4697], ["O", 0.1967, 0.7415, 0.7914], ["Al", 0.5138, 0.505, 0.4571], ["Al", 0.8993, 0.1428, 0.5657], ["Al", 0.8599, 0.9401, 0.6363], ["Al", 0.3793, 0.1554, 0.6077], ["O", 0.7668, 0.772, 0.6536], ["O", 0.3752, 0.0274, 0.3991], ["O", 0.4865, 0.0735, 0.5971], ["O", 0.9504, 0.2058, 0.2574], ["O", 0.2082, 0.8477, 0.5635], ["O", 0.3367, 0.4276, 0.437], ["Ta", 0.1919, 0.428, 0.5869], ["Al", 0.1001, 0.088, 0.3492], ["O", 0.7938, 0.0271, 0.6673], ["O", 0.164, 0.9671, 0.8407], ["O", 0.5597, 0.3657, 0.8299], ["O", 0.8993, 0.9543, 0.8388], ["Al", 0.0807, 0.0597, 0.8546], ["O", 0.8204, 0.1244, 0.3524], ["Al", 0.6769, 0.0399, 0.3917], ["O", 0.1748, 0.994, 0.7304], ["O", 0.7502, 0.8204, 0.3891], ["O", 0.3515, 0.4543, 0.8201], ["O", 0.6172, 0.624, 0.3135], ["O", 0.1511, 0.2289, 0.7127], ["O", 0.5248, 0.9132, 0.3599], ["Al", 0.7474, 0.1416, 0.4776], ["O", 0.7089, 0.8845, 0.2911], ["Al", 0.1066, 0.3353, 0.2775], ["O", 0.3991, 0.4687, 0.5962], ["Al", 0.181, 0.0984, 0.6835], ["Al", 0.913, 0.2858, 0.386], ["Al", 0.5492, 0.8845, 0.298], ["O", 0.1772, 0.4426, 0.7543], ["Al", 0.1787, 0.9655, 0.5199], ["O", 0.6664, 0.3263, 0.7492], ["O", 0.4169, 0.7349, 0.2763], ["O", 0.0139, 0.8944, 0.5518], ["O", 0.9476, 0.9908, 0.3151], ["O", 0.2233, 0.6692, 0.7076], ["O", 0.4662, 0.4067, 0.5097], ["Al", 0.69, 0.8093, 0.4465], ["O", 0.6532, 0.1716, 0.519], ["Al", 0.4403, 0.4293, 0.6553], ["Al", 0.2798, 0.6044, 0.2463], ["Al", 0.8764, 0.5935, 0.7694], ["Al", 0.8037, 0.6417, 0.6534], ["O", 0.702, 0.6441, 0.5598], ["O", 0.1826, 0.88, 0.4685], ["Al", 0.8545, 0.6502, 0.4631], ["Al", 0.2352, 0.3182, 0.7718], ["Al", 0.8371, 0.0724, 0.2931], ["O", 0.6885, 0.9721, 0.4492], ["O", 0.1031, 0.5261, 0.5697], ["O", 0.2593, 0.4263, 0.2376], ["O", 0.96, 0.6896, 0.6156], ["O", 0.1203, 0.1471, 0.9067], ["Al", 0.3459, 0.9011, 0.6046], ["Al", 0.5016, 0.245, 0.7807], ["Ta", 0.7882, 0.7889, 0.3294], ["O", 0.2379, 0.6499, 0.1943], ["Al", 0.3235, 0.5968, 0.4352], ["O", 0.2004, 0.4656, 0.6516], ["O", 0.3851, 0.772, 0.6222], ["O", 0.8134, 0.5276, 0.8277], ["O", 0.7569, 0.2117, 0.4219], ["O", 0.5258, 0.829, 0.7138], ["O", 0.0497, 0.2824, 0.4207], ["O", 0.2569, 0.9771, 0.6381], ["Al", 0.9132, 0.0917, 0.7992], ["O", 0.8655, 0.2156, 0.8001], ["O", 0.9854, 0.6713, 0.4211], ["O", 0.7912, 0.1796, 0.6004], ["O", 0.8159, 0.4353, 0.5687], ["O", 0.0393, 0.992, 0.643], ["O", 0.6826, 0.5438, 0.4454], ["Al", 0.2943, 0.2564, 0.5133], ["Al", 0.5197, 0.4885, 0.8014], ["O", 0.0551, 0.2441, 0.5977], ["O", 0.8279, 0.5701, 0.7068], ["Al", 0.6873, 0.3971, 0.6924], ["O", 0.2635, 0.5299, 0.3761], ["Ta", 0.6714, 0.2545, 0.5783], ["Al", 0.8309, 0.8144, 0.5432], ["O", 0.5341, 0.3196, 0.5838], ["O", 0.1376, 0.2679, 0.3299], ["O", 0.198, 0.3476, 0.522], ["Al", 0.1433, 0.5635, 0.3453], ["O", 0.9577, 0.7772, 0.7777], ["O", 0.8079, 0.9457, 0.7601], ["O", 0.8276, 0.9595, 0.5736], ["O", 0.515, 0.6716, 0.4546], ["O", 0.9317, 0.3142, 0.6967], ["O", 0.1035, 0.1775, 0.8061], ["O", 0.2387, 0.1889, 0.3883], ["O", 0.9153, 0.2095, 0.5069], ["O", 0.4119, 0.3382, 0.7605], ["Ta", 0.3823, 0.6883, 0.6801], ["Al", 0.6968, 0.965, 0.7206], ["O", 0.3095, 0.7518, 0.4335], ["Al", 0.353, 0.8673, 0.3861], ["O", 0.8205, 0.8006, 0.481], ["O", 0.1438, 0.5116, 0.2874], ["H", 0.6355, 0.1368, 0.2723], ["H", 0.2771, 0.3924, 0.2089], ["H", 0.5369, 0.6228, 0.2993], ["H", 0.2758, 0.7469, 0.1865], ["H", 0.6684, 0.424, 0.8346], ["H", 0.2131, 0.1834, 0.9193], ["H", 0.3218, 0.5007, 0.8418], ["H", 0.8685, 0.4893, 0.8401]]}, "definitions": "The barrier for holes is the channel's valence edge less the insulator's, and that for electrons is the insulator's conduction edge less the channel's. By our own rule, the glass's valence edge passes over one filled level for every 20 anions, which in oxides usually puts it 0.2 to 0.7 eV under the highest, and with nitrogen can put it further. Its conduction edge passes over up to as many empty levels that are spread over fewer than ten atoms.", "run_times": ["r²SCAN and HSE06 on the channel in our DFT code, 2 runs (3 to 12 atoms): 8 to 30 s each on 16 vCPUs (AMD EPYC, Intel Xeon).", "melt, quench and vibrations of the glass with PET-MAD, 6 runs (120 atoms): 1,662 to 2,682 s each on 4 vCPUs (AMD EPYC).", "r²SCAN relaxation of the glass in our DFT code, 6 runs (120 atoms): 97 to 299 s each on 16 vCPUs (AMD EPYC, Intel Xeon).", "levels of the glass in our DFT code, once with HSE06 and twice with dielectric-dependent PBE0, 6 runs (120 atoms): 149 to 371 s each on 16 vCPUs (AMD EPYC, Intel Xeon).", "melt and quench of the film with PET-MAD, 16 runs (142 atoms): 1,902 to 4,614 s each on 4 vCPUs (AMD EPYC).", "relaxation of the sheet on the film with PET-MAD and D3, 16 runs (178 atoms): 431 to 839 s each on 4 vCPUs (AMD EPYC).", "r²SCAN+rVV10 relaxation of the stack in our DFT code, 16 runs (178 atoms): 46 to 203 s each on 16 vCPUs (AMD EPYC, Intel Xeon)."]}